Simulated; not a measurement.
{"formula": "Ca3V2Si3O12", "space_group": "P-1", "property": "band gap", "method": {"name": "HSE06, without phonons or spin–orbit coupling", "program": "dft", "known_error": "In our tests on seven magnetic oxides of Ti or V, HSE06's gap was 0.9 to 2.2 eV wider than the measured one."}, "notes": ["Excitations within a partly filled d shell can absorb light far below this gap.", "The remaining notes are on the crystal's structure and ground state.", "r²SCAN+U can choose the wrong magnetic order, or give one to a crystal that really has none.", "With a U, an order of the d orbitals can distort a crystal far more than it really does."], "caution": "The crystal's structure or ground state is in some doubt; see the notes after the results.", "values": {"band_gap_eV": 3.01, "gap_type": "direct", "valence_top_at": "Γ", "conduction_bottom_at": "Γ", "least_direct_gap_eV": 3.01, "sizes_of_the_largest_moments_within_atomic_spheres_μB": {"V": 1.56}}, "structure": {"cell": {"a": 10.438, "b": 10.456, "c": 10.463, "alpha": 109.35, "beta": 109.55, "gamma": 109.42}, "sites": [["Ca", "2i", 0.1234, 0.2468, 0.3733], ["Ca", "2i", 0.1233, 0.3751, 0.7495], ["Ca", "2i", 0.2504, 0.874, 0.6253], ["Ca", "2i", 0.2517, 0.3761, 0.1258], ["Ca", "2i", 0.3763, 0.1261, 0.2513], ["Ca", "2i", 0.3756, 0.7499, 0.1254], ["V", "1a", 0, 0, 0], ["V", "1b", 0, 0, 0.5], ["V", "1c", 0, 0.5, 0], ["V", "1d", 0.5, 0, 0], ["V", "1e", 0.5, 0.5, 0], ["V", "1f", 0.5, 0, 0.5], ["V", "1g", 0, 0.5, 0.5], ["V", "1h", 0.5, 0.5, 0.5], ["Si", "2i", 0.1247, 0.7499, 0.8754], ["Si", "2i", 0.125, 0.8757, 0.2509], ["Si", "2i", 0.2504, 0.1249, 0.8754], ["Si", "2i", 0.2499, 0.6251, 0.3752], ["Si", "2i", 0.3749, 0.6248, 0.7495], ["Si", "2i", 0.3755, 0.2503, 0.625], ["O", "2i", 0.0085, 0.2028, 0.1152], ["O", "2i", 0.0091, 0.3028, 0.8914], ["O", "2i", 0.0864, 0.7022, 0.6951], ["O", "2i", 0.0877, 0.8851, 0.3941], ["O", "2i", 0.1063, 0.6166, 0.4102], ["O", "2i", 0.1085, 0.9906, 0.697], ["O", "2i", 0.1162, 0.6078, 0.914], ["O", "2i", 0.118, 0.0106, 0.2067], ["O", "2i", 0.1944, 0.4908, 0.6067], ["O", "2i", 0.195, 0.2033, 0.5877], ["O", "2i", 0.2034, 0.5874, 0.1947], ["O", "2i", 0.2035, 0.1161, 0.009], ["O", "2i", 0.2956, 0.4906, 0.3837], ["O", "2i", 0.2974, 0.305, 0.9126], ["O", "2i", 0.305, 0.8925, 0.0084], ["O", "2i", 0.3054, 0.9117, 0.2972], ["O", "2i", 0.383, 0.5864, 0.8921], ["O", "2i", 0.3839, 0.2973, 0.4914], ["O", "2i", 0.3933, 0.8031, 0.5093], ["O", "2i", 0.3945, 0.0886, 0.8856], ["O", "2i", 0.41, 0.8033, 0.7945], ["O", "2i", 0.412, 0.1066, 0.615], ["O", "2i", 0.4904, 0.3836, 0.2943], ["O", "2i", 0.4905, 0.6081, 0.1963]], "relaxed_in": "r²SCAN+U (U = 1 eV on V)", "starting_structure": "a calculated one from the Materials Project"}, "ground_state": {"method": "r²SCAN+U", "program": "dft", "energy_above_hull_meV_per_atom": 0, "band_gap_eV": 1.35, "magnetic_order": "ferromagnetic", "kind_of_order_is_decided_in_this_method": false}, "notes_on_the_results": {"notes": ["Both edges belong to the majority spin.", "The remaining notes are on the crystal's structure and ground state.", "The crystal's structure is within 0.1 Å of space group Ia-3d.", "The crystal's relaxation began in space group Ia-3d with 80 atoms in the primitive cell, and didn't keep that symmetry.", "The magnetic order is undecided, since the lowest states are too close to rank with confidence.", "The gap depends on the order: in r²SCAN+U and on the same k-points, another state, with opposed spins and no net moment, has a gap that is 0.13 eV wider."]}, "run_times": {"this_property": ["HSE06 single point with band energies (80 atoms, 8 k-points, bands at 1 k-point, spin-polarised): 3.4 min on 32 vCPUs (AMD EPYC)."]}}